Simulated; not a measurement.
{"formula": "Ta2NbO7F", "space_group": "Cmmm", "property": "band gap", "method": {"name": "HSE06, without phonons or spin–orbit coupling, but for the values that name the coupling", "program": "dft", "known_error": "In our tests on 25 oxides of early transition metals to which it gave 2 to 4 eV, HSE06 missed the measured gap, mostly an edge of absorption, by 0.4 eV on average, and was usually too wide."}, "notes": ["The change that spin–orbit coupling makes to the gap is from HSE06 made self-consistent with it.", "Coordinates of k are in the reciprocal axes of the conventional cell."], "structure": {"cell": {"a": 6.445, "b": 10.713, "c": 3.842}, "sites": [["Ta", "4i", 0, 0.3019, 0], ["Nb", "2a", 0, 0, 0], ["O", "2d", 0, 0, 0.5], ["O", "4j", 0, 0.3147, 0.5], ["O", "8p", 0.1913, 0.1464, 0], ["F", "2b", 0.5, 0, 0]], "relaxed_in": "r²SCAN", "starting_structure": "a calculated one, made by putting other elements into a structure from the Materials Project or the Crystallography Open Database and relaxing it with the learned potential PET-OMat"}, "values": {"band_gap_eV": 3.22, "gap_type": "indirect", "valence_top_at": "zone-boundary point k = (0, 1, 0.5)", "conduction_bottom_at": "zone-boundary point k = (0, 1, 0)", "least_direct_gap_eV": 3.86, "least_direct_gap_at": "zone-boundary point k = (0, 1, 0)", "band_gap_with_spin_orbit_eV": 3.21, "least_direct_gap_with_spin_orbit_eV": 3.85}, "ground_state": {"method": "r²SCAN", "program": "dft", "energy_above_hull_meV_per_atom": 11, "band_gap_eV": 2.28, "band_gap_with_spin_orbit_eV": 2.27, "magnetic_order": "none"}, "run_times": {"this_property": ["HSE06 single point with band energies, 2 runs (11 atoms): 12 s (45 k-points, bands at 2 k-points) and 19 s (90 k-points, bands at 6 k-points) on 16 vCPUs (AMD EPYC).", "HSE06+SOC single point with band energies (11 atoms, 45 k-points, bands at 2 k-points): 91 s on 16 vCPUs (AMD EPYC).", "Together these used 33 vCPU-minutes."]}}